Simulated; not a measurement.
{"formula": "Ti3Mo2Zn", "space_group": "Cmmm", "property": "optical response and colour of a metal", "method": {"name": "r²SCAN", "program": "dft", "known_error": "In our tests on 21 metals, its reflectance near 633 nm missed the measured one by 4 percentage points in the median, but by 19 to 28 in copper, TiN and AuAl₂, and in an earlier test by 38 in VN."}, "notes": ["The spectrum is that of independent particles, without local fields or spin–orbit coupling. The free electrons' damping isn't calculated, but taken as 0.1 eV. The transitions between bands are smeared by 0.1 eV, and their lifetimes, which would smooth peaks and dips, are left out.", "A reflectance is a flat surface's at normal incidence, and the colour is that of its mirror reflection in daylight. They and ε are means over polarisations. The film is free-standing and has that mean ε, and the sunlight is AM1.5G. The sphere is far smaller than the wavelength, and a value for a range is a mean over photon energy. The dip is the lowest clear local minimum from 390 to 750 nm, and its place is only rough.", "The lowest plasmon is taken as the first energy at which ε₁ rises through zero with an ε₂ under 2, or under 5 if that zero is sharp. The strongest peak of energy loss can lie far higher. Over 8 eV ε₁ often grazes zero, so the plasmon can be many eV wide, and another zero could have counted. Its energy hasn't been tested against measurement."], "values": {"unscreened_plasma_energy_of_free_electrons_eV": 4.71, "least_unscreened_plasma_energy_over_polarisations_eV": 3.97, "polarisation_of_plasmon_and_onset": "along c", "lowest_plasmon_eV": 15.25, "interband_onset_eV": null, "reflectance_percent": {"450 nm": 55, "550 nm": 58, "633 nm": 56, "650 nm": 55}, "permittivity_at_633_nm": {"ε1": 3.8, "ε2": 26}, "dip_in_reflectance": {"wavelength_nm": 400, "reflectance_percent": 51}, "interband_ε2": {"0.5 eV": 78, "0.75 eV": 58, "1 eV": 49, "1.25 eV": 36, "1.5 eV": 28, "2 eV": 26, "3 eV": 19, "5 eV": 10}, "colour_CIELAB": {"L*": 81, "a*": -3, "b*": 2, "C*": 4}, "sunlight_absorbed_by_an_opaque_piece_percent": 38, "daylight_through_a_10_nm_film_percent": 16, "width_of_hyperbolic_range_eV": 0.0, "absorption_of_a_small_sphere_in_water_um2_per_um3": {"400 to 700 nm": 11, "700 to 1350 nm": 4.5}, "mean_interband_ε2_from_800_to_2500_nm": 47}, "structure": {"cell": {"a": 4.452, "b": 12.963, "c": 3.239}, "sites": [["Ti", "2a", 0, 0, 0], ["Ti", "4i", 0, 0.3254, 0], ["Mo", "4j", 0, 0.1618, 0.5], ["Zn", "2c", 0.5, 0, 0.5]], "relaxed_in": "r²SCAN", "starting_structure": "a calculated one from the Alexandria database"}, "ground_state": {"method": "r²SCAN", "program": "dft", "energy_above_hull_meV_per_atom": 23, "magnetic_order": "none"}, "notes_on_the_results": {"notes": ["The free electrons' plasma energy is 4.71 eV (4.2 along a, 4.0 along b and 5.7 along c). The plasmon is given for light polarised along c, where the crystal conducts best. That polarisation's ε₁ first rises through zero at 1.69 eV, but with an ε₂ of 23 that is too damped to count as a plasmon. The lowest zero that is sharp, or has little loss, is the plasmon at 15.25 eV.", "For light polarised along c, the ε₂ of the transitions between bands is already over 1 at 0.3 eV, the lowest energy that is looked at, so no onset is given. A clear window, in which it stays under 1 just above the plasmon, is looked for only where the plasmon lies under 5 eV.", "The absorption of a small sphere of it in water has no strong, clear peak between 0.5 and 5 eV, but rises to 46 μm² per μm³ by 5 eV. The sphere's plasmon needs ε₁ near −3.5 and a small ε₂.", "From 2.68 eV to 3.08 eV, ε₁ is negative for one polarisation and positive for another, and that is the widest of several such stretches. But to count as hyperbolic it has to be larger in size than ε₂ in both, and no such range is 0.05 eV wide. Within that stretch it comes nearest at 2.92 eV, where ε is 0.33 + 17i along a, 2.6 + 22i along b and −2.4 + 17i along c."]}, "run_times": {"this_property": ["r²SCAN single point with independent-particle optics (6 atoms, 660 k-points, 330-point k-mesh for the optics, 94 bands, k·p interpolation between the k-points): 57 s on 4 vCPUs (AMD EPYC)."]}}